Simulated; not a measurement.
{"formula": "Ca3Ti2O7", "space_group": "I4/mmm", "property": "electronic permittivity and Born charges", "method": {"name": "HSE06 perturbation theory, with the ions held, on the structure from r²SCAN", "program": "dft", "known_error": "In our tests of HSE06 on 19 crystals without moments, the electronic permittivity was typically 2% from the measured one, and at worst 35% too low."}, "notes": ["The indices and the reflectance, at normal incidence, hold well below the gap and above the vibrations, and the polarisability is by Clausius and Mossotti's relation. A single permittivity is a mean over directions, and the single index and the reflectance follow from the mean electronic permittivity. The principal indices are listed lowest first, and the birefringence is their spread.", "Tensors have x along a and y in the plane of a and b, and a Born tensor is that of the atom at its site's listed position, with a row for each direction of the field. An element's sites are numbered in the structure's order.", "The remaining notes are on the crystal's structure and ground state.", "The gap in r²SCAN is typically 20 to 30% too narrow, by our tests."], "caution": "Some of these results are doubtful; see the notes after them.", "structure": {"cell": {"a": 3.842, "c": 19.48}, "sites": [["Ca", "2a", 0, 0, 0], ["Ca", "4e", 0, 0, 0.1851], ["Ti", "4e", 0, 0, 0.3993], ["O", "2b", 0, 0, 0.5], ["O", "4e", 0, 0, 0.3003], ["O", "8g", 0, 0.5, 0.0987]], "relaxed_in": "r²SCAN", "starting_structure": "a guess, made by putting other elements into another crystal's structure, and relaxing or resizing it with learned potentials"}, "values": {"electronic_permittivity": 4.5, "refractive_index": 2.12, "principal_refractive_indices": [2.119, 2.124, 2.124], "birefringence": 0.005, "reflectance_below_the_gap": 0.129, "electronic_polarisability_Å3_per_formula_unit": 18.5, "electronic_permittivity_tensor": [[4.51, 0, 0], [0, 4.51, 0], [0, 0, 4.49]], "born_charges_e": [{"site": "Ca1", "mean": 2.47, "tensor": [[2.55, 0, 0], [0, 2.55, 0], [0, 0, 2.31]]}, {"site": "Ca2", "mean": 2.48, "tensor": [[2.3, 0, 0], [0, 2.3, 0], [0, 0, 2.84]]}, {"site": "Ti", "mean": 6.37, "tensor": [[6.6, 0, 0], [0, 6.6, 0], [0, 0, 5.91]]}, {"site": "O1", "mean": -2.92, "tensor": [[-1.96, 0, 0], [0, -1.96, 0], [0, 0, -4.83]]}, {"site": "O2", "mean": -2.66, "tensor": [[-1.92, 0, 0], [0, -1.92, 0], [0, 0, -4.13]]}, {"site": "O3", "mean": -2.98, "tensor": [[-5.34, 0, 0], [0, -1.94, 0], [0, 0, -1.68]]}]}, "measured": ["Measured on Ca3Ti2O7 (Cmc21): refractive index 2.16 (at 589 nm, least principal value).", "Measured on Ca3Ti2O7 (Cmc21): refractive index 2.22 (at 589 nm, greatest principal value, annealed at 1200 C)."], "ground_state": {"method": "r²SCAN", "program": "dft", "energy_above_hull_meV_per_atom": 47, "magnetic_order": "none"}, "notes_on_the_results": {"notes": ["The structure's stability wasn't tested in HSE06. In r²SCAN a vibration at Γ is imaginary, at 77i cm⁻¹.", "The remaining notes are on the crystal's structure and ground state.", "Another structure of this formula, one from the Materials Project in space group Cmc2_1, lies 36 meV per atom below the crystal."]}, "run_times": {"this_property": ["HSE06 single point (12 atoms, 49 k-points): 10 s on 16 vCPUs (AMD EPYC).", "HSE06 DFPT permittivity and Born charges with their ground state (12 atoms, 49 k-points, further k-points of its own for the field's response): 45 s on 16 vCPUs (AMD EPYC).", "Together these used 15 vCPU-minutes."]}}